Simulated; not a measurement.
{"material": "amorphous SiO₂/largely crystalline HfO₂ with an oxide layer of 50% Ga and 50% Mo", "family": "dipole layers between amorphous silica and largely crystalline hafnia", "design": {"dopant": "Ga", "codopant": "Mo", "share": 50}, "added_cations_1e14_per_cm2": {"Ga": 3.63, "Mo": 3.63}, "method": "Learned potentials made this structure. NEP89 quenched the two films, and PET-MAD relaxed them, and then, with every mass set to 25 u, melted the middle of the stack at 5000 K, held it at 3200 K for 4.5 ps, cooled it to 1400 K in 9 ps and then to 100 K, and relaxed it. r²SCAN at 500 eV (PAW, Γ point, dipole correction) then relaxed it for up to 12 steps, towards 0.12 eV/Å. Atoms tagged 0 stayed where the potentials put them, and those tagged 2 moved as one body. The undoped stacks' and crystalline oxides' values were calculated beforehand in the DFT code, with the same PAW files. A threshold shift is the vacuum step of a blank, which is the same stack with a layer of HfO₂, less this stack's.", "check_against_measurements": "This method missed its check: for six elements, differences between mean shifts were 0.32 V off, where 0.25 was allowed and predicting no change gives 0.44. That supports a large change's direction, and not its size. The other quantities are unchecked. No measured shift was compared for Ga. No measured shift was compared for Mo.", "limits": "There is no silicon channel, gate metal or fixed charge, and the layer was put at the interface by hand. The potentials have no explicit long-range electrostatics. PET-MAD's energies favour large dipoles more than r²SCAN's do, so it probably exaggerates differences between layers. The slab's free faces can set its gap. The melt's height is fixed by an assumed volume for each oxide, which the added thickness mostly repeats.", "note": "This is one small glass. Its step scatters from glass to glass by 0.6 to 1.2 V, depending on the layer, so only the mean of many is a prediction. A state's shares are as the DFT code divides it among the atoms, and another division would give other shares.", "zero_of_the_shifts": "The blank only adds HfO₂ to HfO₂, which should shift nothing, yet its vacuum step lies 0.26 ± 0.05 V from that of the stack with no layer, for an unknown cause. So the zero of these shifts is unsure by about that much, and those from the blank were mostly more negative than the measured ones.", "threshold_shift_of_all_cells_V": {"mean": -0.004, "standard_error": 0.075, "cells": 128, "mean_from_the_stack_with_no_layer": 0.261}, "r2SCAN": {"vacuum_step_hafnia_less_silica_eV": -0.817, "slab_gap_eV": 2.532, "highest_filled_state_shares": {"O": 0.95, "Si": 0.0, "Hf": 0.05, "Mo": 0.0, "Ga": 0.0}, "lowest_empty_state_shares": {"O": 0.36, "Si": 0.01, "Hf": 0.03, "Mo": 0.6, "Ga": 0.01}, "threshold_shift_V": -1.045, "largest_force_left_eV_per_angstrom": 0.657, "dopants": {"Ga": {"effective_coordination_number": 4.04, "oxygen_bond_angstrom": 1.849, "share_of_its_oxygens_on_Si": 0.27, "share_of_its_oxygens_on_Hf": 0.53}, "Mo": {"effective_coordination_number": 4.2, "oxygen_bond_angstrom": 1.8, "share_of_its_oxygens_on_Si": 0.11, "share_of_its_oxygens_on_Hf": 0.56}}, "Si_O_Si_bridges": 45, "oxygens_on_one_Si": 6, "O_O_bonds": 0}, "structure_from_the_learned_potentials": {"cell_angstrom": [10.5, 10.5, 30.0], "elements": "O O O O Si O Si O O O O O Si O O Si Si Si O Si Si O O O Si O Si O O Si O O O Si O O O O O Si Si O O Si O O O O O Si Si O O O O O O Si Si O Si O O O Si Si O O Si O O Si O Hf Hf O O O O O O O O O O O O Hf O O Hf Hf O O O Hf Hf O O Hf O Hf Hf O Hf Hf Hf Hf O O Hf O Hf O O O O O O O O O O Hf O O O O Hf Hf Hf Hf O O O O Hf O Hf O O Hf O O O O O O O O O Mo O Ga O Mo O O O Ga Mo O Mo O O O O O Ga Ga", "tags": "01001111001000010100011011110001001000001110110010001011111100011010110121211222221112211222122211121112112111222212111121112122211212222221211111111111111111111111111111", "positions_angstrom": [[7.958, 3.794, 7.782], [6.142, 8.469, 10.134], [5.118, 6.359, 5.482], [9.864, 5.05, 6.231], [2.924, 9.572, 9.76], [0.94, 2.835, 9.982], [3.899, 4.928, 10.496], [0.572, 8.682, 15.914], [9.252, 0.925, 7.934], [0.346, 1.408, 5.8], [5.089, 6.009, 10.091], [6.62, 9.999, 7.796], [1.799, 3.466, 8.745], [5.679, 4.941, 7.571], [5.818, 0.955, 5.623], [10.186, 7.356, 12.279], [1.825, 1.175, 6.478], [6.346, 6.922, 10.491], [1.164, 7.209, 6.689], [4.845, 2.131, 6.174], [5.746, 4.946, 5.938], [6.439, 3.533, 9.831], [6.37, 2.002, 11.956], [1.703, 10.051, 6.484], [0.929, 1.324, 10.621], [3.848, 7.029, 13.021], [7.622, 5.753, 12.905], [0.073, 2.366, 15.796], [5.318, 7.782, 7.812], [0.31, 5.913, 7.263], [3.46, 8.271, 6.137], [4.672, 4.039, 11.639], [8.858, 8.914, 8.963], [5.643, 9.071, 8.745], [2.953, 8.523, 11.019], [2.117, 8.838, 8.562], [7.311, 4.863, 5.473], [4.976, 3.59, 5.422], [1.847, 2.175, 7.766], [2.095, 8.552, 6.964], [9.114, 7.389, 9.451], [8.429, 8.863, 14.936], [7.567, 0.338, 10.277], [9.296, 1.217, 6.304], [7.759, 6.545, 9.823], [3.266, 3.957, 9.349], [4.357, 10.012, 9.063], [9.771, 6.56, 8.288], [7.339, 4.412, 12.084], [6.4, 3.652, 8.255], [5.002, 7.804, 6.212], [8.697, 2.614, 5.728], [10.145, 7.284, 10.675], [8.28, 0.032, 5.755], [10.145, 0.428, 10.235], [7.848, 0.112, 12.957], [2.678, 5.84, 11.018], [8.884, 0.037, 9.297], [6.822, 0.464, 11.756], [1.236, 7.192, 12.698], [6.719, 10.214, 6.159], [3.318, 1.574, 5.9], [5.481, 2.404, 7.684], [0.915, 1.531, 12.219], [8.988, 9.779, 13.744], [8.514, 4.124, 6.286], [2.248, 0.463, 10.22], [6.064, 8.851, 5.534], [6.194, 3.479, 11.416], [6.631, 6.912, 12.137], [1.253, 4.799, 7.995], [2.679, 7.185, 11.938], [6.318, 2.468, 22.754], [6.436, 0.958, 19.221], [7.783, 2.465, 24.147], [6.229, 0.812, 17.158], [0.237, 6.5, 18.225], [1.065, 5.968, 22.758], [1.065, 9.472, 22.754], [1.068, 2.471, 22.764], [9.041, 9.481, 22.557], [3.829, 7.722, 24.513], [7.35, 2.874, 19.952], [7.312, 5.97, 19.735], [6.748, 5.781, 14.295], [6.635, 4.213, 24.576], [3.792, 9.482, 22.558], [9.013, 9.606, 20.303], [3.354, 8.821, 16.539], [3.827, 4.22, 24.524], [5.205, 7.716, 23.048], [7.787, 5.965, 24.146], [2.637, 3.943, 19.89], [1.39, 7.721, 24.566], [9.043, 2.469, 22.565], [5.199, 0.718, 23.046], [3.73, 2.382, 20.414], [5.17, 0.76, 20.904], [9.685, 8.821, 12.652], [10.449, 0.721, 23.049], [2.719, 0.728, 20.092], [9.048, 8.801, 16.867], [3.858, 9.627, 20.366], [6.64, 7.716, 24.572], [3.725, 5.94, 20.44], [6.557, 7.718, 19.195], [7.788, 9.47, 24.143], [0.903, 4.548, 19.108], [10.183, 0.693, 20.99], [9.106, 0.156, 16.833], [2.537, 5.968, 24.143], [6.314, 9.467, 22.758], [2.536, 2.469, 24.152], [9.075, 4.22, 24.52], [1.746, 6.188, 20.144], [1.383, 0.718, 24.576], [10.312, 4.1, 20.834], [8.15, 2.969, 17.208], [2.557, 8.37, 19.436], [4.986, 4.316, 20.9], [9.074, 0.717, 24.522], [6.475, 4.998, 17.145], [8.456, 0.788, 19.223], [5.378, 9.515, 16.609], [6.632, 0.718, 24.572], [4.883, 7.722, 20.866], [3.825, 0.721, 24.52], [1.387, 4.222, 24.578], [10.452, 7.721, 23.045], [9.265, 2.42, 20.419], [6.219, 4.458, 19.185], [10.451, 4.218, 23.052], [5.056, 2.515, 18.926], [9.042, 5.971, 22.561], [9.079, 7.722, 24.514], [3.795, 5.966, 22.56], [2.536, 9.473, 24.142], [3.792, 2.473, 22.566], [5.199, 4.214, 23.052], [7.024, 9.466, 20.24], [6.316, 5.964, 22.761], [2.183, 2.891, 16.127], [4.872, 6.089, 18.864], [4.89, 0.441, 15.064], [10.412, 2.684, 18.703], [8.967, 5.073, 15.551], [0.234, 9.302, 18.586], [5.014, 9.593, 18.68], [9.15, 6.237, 12.885], [8.586, 8.189, 18.818], [9.483, 3.145, 13.348], [2.055, 9.607, 15.64], [6.829, 8.292, 17.149], [5.521, 1.986, 15.816], [6.759, 3.004, 14.882], [0.217, 2.141, 13.86], [10.152, 0.35, 14.203], [1.655, 4.308, 17.286], [5.382, 8.546, 14.678], [9.608, 1.806, 17.292], [7.59, 4.187, 16.018], [1.796, 3.061, 14.159], [0.829, 7.777, 19.321], [2.029, 0.74, 16.326], [10.373, 7.972, 20.856], [5.44, 10.134, 12.036], [4.098, 2.976, 16.2], [2.704, 9.653, 13.954], [5.445, 6.989, 13.81], [4.598, 9.889, 13.597]]}, "structure_after_r2SCAN": {"cell_angstrom": [10.5, 10.5, 30.0], "elements": "O O O O Si O Si O O O O O Si O O Si Si Si O Si Si O O O Si O Si O O Si O O O Si O O O O O Si Si O O Si O O O O O Si Si O O O O O O Si Si O Si O O O Si Si O O Si O O Si O Hf Hf O O O O O O O O O O O O Hf O O Hf Hf O O O Hf Hf O O Hf O Hf Hf O Hf Hf Hf Hf O O Hf O Hf O O O O O O O O O O Hf O O O O Hf Hf Hf Hf O O O O Hf O Hf O O Hf O O O O O O O O O Mo O Ga O Mo O O O Ga Mo O Mo O O O O O Ga Ga", "tags": "01001111001000010100011011110001001000001110110010001011111100011010110121211222221112211222122211121112112111222212111121112122211212222221211111111111111111111111111111", "positions_angstrom": [[7.958, 3.794, 7.782], [6.146, 8.502, 10.138], [5.118, 6.359, 5.482], [9.864, 5.05, 6.231], [2.934, 9.566, 9.766], [0.938, 2.829, 9.968], [3.951, 4.903, 10.534], [0.827, 9.065, 15.758], [9.252, 0.925, 7.934], [0.346, 1.408, 5.8], [5.161, 5.99, 10.151], [6.62, 9.999, 7.796], [1.799, 3.466, 8.745], [5.679, 4.941, 7.571], [5.818, 0.955, 5.623], [10.303, 7.515, 12.296], [1.825, 1.175, 6.478], [6.383, 6.966, 10.517], [1.164, 7.209, 6.689], [4.845, 2.131, 6.174], [5.746, 4.946, 5.938], [6.483, 3.553, 9.831], [6.707, 2.139, 12.015], [1.703, 10.051, 6.484], [0.938, 1.331, 10.645], [3.94, 7.13, 13.093], [7.672, 5.966, 12.902], [0.13, 2.79, 15.685], [5.318, 7.782, 7.812], [0.31, 5.913, 7.263], [3.46, 8.271, 6.137], [4.726, 3.968, 11.638], [8.858, 8.914, 8.963], [5.643, 9.071, 8.745], [3.02, 8.505, 11.002], [2.117, 8.838, 8.562], [7.311, 4.863, 5.473], [4.976, 3.59, 5.422], [1.847, 2.175, 7.766], [2.095, 8.552, 6.964], [9.158, 7.411, 9.471], [8.623, 9.151, 15.008], [7.563, 0.408, 10.189], [9.296, 1.217, 6.304], [7.806, 6.582, 9.873], [3.265, 3.98, 9.366], [4.357, 10.012, 9.063], [9.771, 6.56, 8.288], [7.323, 4.642, 12.074], [6.4, 3.652, 8.255], [5.002, 7.804, 6.212], [8.697, 2.614, 5.728], [10.203, 7.439, 10.687], [8.28, 0.032, 5.755], [10.142, 0.443, 10.258], [7.834, -0.067, 12.808], [2.78, 5.834, 11.113], [8.903, 0.044, 9.292], [6.881, 0.563, 11.682], [1.329, 7.214, 12.709], [6.719, 10.214, 6.159], [3.318, 1.574, 5.9], [5.481, 2.404, 7.684], [0.977, 1.606, 12.227], [9.088, 9.962, 13.712], [8.514, 4.124, 6.286], [2.234, 0.444, 10.225], [6.064, 8.851, 5.534], [6.299, 3.56, 11.43], [6.671, 7.107, 12.15], [1.253, 4.799, 7.995], [2.781, 7.211, 11.988], [6.729, 3.519, 22.677], [6.861, 2.028, 19.119], [8.194, 3.517, 24.07], [6.332, 1.394, 17.199], [0.299, 7.265, 18.178], [1.476, 7.02, 22.681], [1.476, 10.524, 22.677], [1.479, 3.522, 22.687], [9.452, 10.532, 22.48], [4.24, 8.773, 24.436], [7.745, 3.86, 19.905], [7.738, 6.892, 19.703], [6.876, 6.076, 14.331], [7.046, 5.265, 24.499], [4.203, 10.534, 22.481], [9.368, 10.633, 20.333], [3.647, 9.313, 16.57], [4.238, 5.271, 24.447], [5.616, 8.768, 22.971], [8.198, 7.016, 24.069], [2.824, 4.54, 19.515], [1.801, 8.772, 24.489], [9.454, 3.52, 22.488], [5.61, 1.77, 22.969], [4.101, 3.359, 20.296], [5.601, 1.758, 20.782], [9.986, 9.011, 12.762], [10.86, 1.772, 22.972], [3.164, 1.643, 19.907], [9.439, 9.236, 16.859], [4.224, 10.572, 20.304], [7.051, 8.767, 24.495], [4.101, 7.211, 20.372], [6.968, 8.652, 19.263], [8.198, 10.521, 24.066], [1.215, 5.302, 18.709], [10.582, 1.72, 20.91], [9.579, 0.581, 16.875], [2.948, 7.02, 24.066], [6.726, 10.519, 22.681], [2.947, 3.521, 24.075], [9.486, 5.271, 24.443], [2.224, 6.921, 19.595], [1.794, 1.769, 24.498], [10.72, 5.088, 20.638], [8.183, 3.357, 17.172], [2.945, 9.014, 20.132], [5.224, 5.349, 20.797], [9.485, 1.769, 24.444], [6.803, 5.656, 17.127], [8.902, 1.75, 19.096], [5.674, 9.983, 16.628], [7.043, 1.77, 24.495], [5.46, 8.72, 20.869], [4.236, 1.772, 24.443], [1.798, 5.273, 24.501], [10.863, 8.772, 22.968], [9.677, 3.45, 20.333], [6.541, 5.445, 19.184], [10.862, 5.269, 22.975], [5.48, 3.525, 18.816], [9.453, 7.022, 22.484], [9.49, 8.773, 24.437], [4.206, 7.017, 22.483], [2.947, 10.524, 24.065], [4.203, 3.524, 22.489], [5.61, 5.266, 22.974], [7.409, 10.528, 20.128], [6.727, 7.015, 22.684], [2.195, 3.423, 15.908], [5.302, 7.142, 18.828], [5.224, 0.802, 15.019], [10.652, 3.528, 18.471], [9.165, 5.254, 15.385], [1.31, 9.8, 18.216], [5.235, 10.054, 18.62], [9.192, 6.455, 12.865], [9.181, 9.176, 18.916], [9.57, 3.454, 13.11], [2.306, 10.025, 15.66], [7.26, 8.939, 17.241], [5.575, 2.426, 15.799], [6.789, 3.469, 14.884], [0.241, 2.453, 13.757], [9.957, 0.774, 14.124], [1.805, 5.048, 16.848], [5.575, 8.857, 14.683], [9.754, 2.323, 17.325], [7.699, 4.623, 15.973], [1.828, 3.414, 13.951], [1.137, 8.475, 19.286], [2.167, 1.212, 16.149], [10.799, 9.031, 20.815], [5.403, 10.421, 11.942], [4.101, 3.36, 16.06], [2.928, 10.02, 13.968], [5.539, 7.278, 13.856], [4.786, 10.21, 13.613]]}, "run_times": ["melt and quench of 2 cells with the learned potential PET-MAD, 64 runs (170 atoms): 2,516 to 6,238 s each on 4 vCPUs (AMD EPYC, Intel Xeon).", "r²SCAN relaxation, 128 runs (170 atoms): 104 to 777 s each on 16 vCPUs (AMD EPYC, Intel Xeon).", "HSE06 single point, 4 runs (170 atoms): 717 to 987 s each on 16 vCPUs (AMD EPYC, Intel Xeon)."]}